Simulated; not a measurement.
{"material": "amorphous Al₄₁Hf₃₄Si₂₅ oxide", "nominal_atomic_percent": {"Al": 14.67, "Hf": 12.16, "O": 64.22, "Si": 8.94}, "how_its_cells_were_made": "The learned potential PET-MAD-S 1.6 cooled 6 melts of about 100 atoms (starting temperature 4100 to 4400 K) at 89 to 97 K/ps, with its pressure corrected to DFT's, to 45% of their starting temperature, and then to 300 K in a few ps. VASP, in r²SCAN+rVV10 without spin, then relaxed each glass's atoms and volume at 0 K. Springs kept the hot anions from pairing. So fast a quench leaves more disorder than a real glass has, and the composition may really crystallise or unmix.", "cell": "Number 1 of 6. One cell's values scatter about the glass's.", "atoms_in_the_cell": {"Al": 14, "Hf": 12, "O": 63, "Si": 9}, "structure": {"method": "A learned potential's quench, last relaxed in r²SCAN+rVV10 by our DFT code.", "cubic_cell_side_angstrom": 10.741, "positions_angstrom": {"Al": [[7.33, 4.5, 1.45], [7.15, 8.77, 7.88], [6.74, 6.83, 10.27], [10.04, 4.46, 2.74], [7.85, 0.92, 7.21], [5.85, 9.4, 4.71], [0.36, 10.7, 2.93], [3.23, 10.37, 3.22], [4.51, 7.8, 1.95], [5.04, 10.42, 0.69], [0.19, 1.17, 10.52], [4.84, 7.18, 6.87], [0.58, 9.21, 0.42], [8.2, 2.77, 9.85]], "Hf": [[2.85, 6.78, 9.89], [5.68, 1.63, 4.4], [2.18, 2.96, 3.57], [9.45, 4.73, 7.38], [4.73, 3.04, 1.28], [4.94, 5.11, 4.06], [0.16, 7.37, 6.43], [2.46, 4.87, 6.22], [8.95, 10.16, 5.0], [0.29, 1.79, 5.98], [9.95, 5.86, 10.3], [8.12, 1.49, 1.84]], "O": [[4.91, 9.49, 10.02], [9.26, 1.74, 0.15], [2.98, 10.27, 8.38], [0.98, 8.65, 7.66], [6.83, 10.33, 1.29], [4.52, 8.34, 5.51], [5.75, 4.77, 2.17], [3.92, 6.96, 3.45], [1.14, 2.58, 10.26], [6.95, 3.13, 0.35], [10.12, 8.53, 5.13], [10.34, 3.05, 7.3], [8.44, 8.4, 2.44], [0.3, 8.87, 2.41], [3.23, 5.2, 8.26], [2.14, 7.03, 5.62], [9.99, 6.24, 2.84], [10.65, 4.36, 1.06], [8.92, 6.38, 6.07], [4.12, 3.91, 10.33], [3.81, 6.74, 0.76], [1.83, 8.3, 10.4], [0.95, 0.59, 7.3], [2.03, 0.91, 3.08], [2.88, 4.76, 4.24], [10.11, 7.7, 0.54], [0.22, 3.37, 3.73], [7.61, 4.11, 6.88], [0.45, 10.38, 9.59], [6.39, 1.68, 6.44], [4.52, 0.02, 4.34], [9.01, 1.25, 5.93], [1.39, 5.34, 10.26], [5.6, 9.63, 7.56], [5.23, 3.53, 7.94], [7.44, 8.49, 5.1], [3.92, 7.81, 8.28], [0.54, 5.32, 6.41], [8.5, 3.63, 2.44], [8.23, 9.93, 7.12], [10.15, 6.43, 8.45], [7.7, 1.67, 8.7], [6.18, 7.75, 0.98], [6.6, 7.19, 6.99], [5.87, 8.64, 3.1], [2.43, 9.07, 4.01], [4.38, 5.74, 6.03], [4.21, 2.75, 3.31], [5.58, 5.84, 9.36], [6.41, 2.01, 2.62], [2.08, 2.86, 5.69], [3.93, 9.55, 1.79], [0.53, 0.14, 1.15], [9.23, 0.35, 2.91], [4.5, 1.27, 0.67], [7.57, 8.01, 9.35], [7.0, 0.05, 4.49], [2.45, 3.65, 1.58], [7.97, 5.83, 0.45], [6.67, 6.03, 4.54], [5.57, 3.56, 5.26], [0.15, 0.21, 4.66], [9.05, 4.25, 9.38]], "Si": [[3.17, 7.83, 4.64], [1.36, 3.91, 0.39], [1.36, 10.1, 8.22], [6.27, 3.29, 6.74], [6.99, 8.81, 1.94], [4.6, 4.59, 8.98], [9.91, 7.72, 2.21], [7.48, 6.93, 5.58], [4.34, 9.42, 8.55]]}}, "density": {"method": "The volume that VASP's r²SCAN+rVV10 gave after the learned potential's quench.", "known_error": "It was 4% from the measured density (root mean square) in 45 oxide glasses and dense films.", "g_per_cm3": 5.07}, "thermal_conductivity": {"method": "Calculated by the harmonic theory of Allen and Feldman, in r²SCAN+rVV10 without spin, by our plane-wave PAW DFT code. That relaxed the cell's atoms again at its volume, to 0.003 eV/Å, and found its force constants by perturbation theory, at 500 eV and Γ. They were interpolated to 4×4×4 wavevectors, with the long-ranged forces of the Born charges. A mode's diffusivity sums its couplings to the others by the heat flux, and we gave that sum's delta function a Gaussian's standard deviation of 1.4 meV, which is four spacings of the lower half of the modes. The modes have Bose–Einstein statistics, and the structure is frozen at every temperature. Anharmonicity, the long free paths of sound waves, any electrons' heat and a film's interfaces are left out.", "known_error": "It usually reads low, and it failed its check on films. For about 55 bulk oxide glasses at room temperature, it gave a median 0.8 of the measured value, and 0.65 to 1.1 for eight in ten. About a quarter of those were measured as diffusivities, which we multiplied by our own heat capacities. For 19 oxide and nitride films the median was 0.8 too, but that range was 0.5 to 1.6, and it predicted the changes between one laboratory's films no better than assuming none. In–Zn and In–Ga–Zn oxides read 0.45 to 0.75, and no oxide of Hf or Zr could be checked. Other temperatures are nearly unchecked, and the cold values can be much lower still, as Si₃N₄'s was at 100 K.", "at_300_k_w_per_m_k": 0.74, "along_x_y_and_z_at_300_k_w_per_m_k": [0.733, 0.754, 0.733], "by_temperature_w_per_m_k": {"100 K": 0.346, "150 K": 0.489, "200 K": 0.597, "250 K": 0.678, "300 K": 0.74, "400 K": 0.823, "500 K": 0.872, "600 K": 0.904}}, "dielectric_response": {"method": "Perturbation theory in r²SCAN+rVV10 by our DFT code, on a shifted 2×2×2 mesh, with the ions' part from the harmonic modes at Γ. One soft mode can dominate that part in a cell.", "known_error": "These weren't themselves checked against measurements. In 356 oxide cells both constants were a median 2% above those of a method in VASP, whose static constant erred by about 25% against measured oxides. That one was 1.6 to 1.8 times too high for five of nine films with much La or Zr, and only 0.4 to 0.6 of the four highest measured constants, those of Nb₂O₅, SrTa₂O₆, LaLuO₃ and a bismuth borate.", "electronic_dielectric_constant": 3.08, "static_dielectric_constant": 9.55, "mean_born_charges_e": {"Al": 2.84, "Hf": 4.58, "O": -1.99, "Si": 3.4}}, "run_times": ["r²SCAN+rVV10 relaxation, perturbation theory with a field and Allen–Feldman sums in our DFT code (98 atoms): 483 s on 16 vCPUs (AMD EPYC)."]}